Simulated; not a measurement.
{"material": "P6₃/mcm Ti₅Si₃(10-11) on Cmcm Nb₂B₃(010)", "family": "joints between two conductors", "design": {"substrate": "Nb2B3", "film": "Ti5Si3", "fit": 1}, "method": "One abrupt interface between two stoichiometric slabs in vacuum, at 0 K, with the film strained to the substrate. Indices are on the axes of each space group's standard setting. Each crystal was relaxed beforehand in r²SCAN+rVV10 in VASP. The learned potential PET-MAD ranked its faces and endings, and with D3 chose the arrangement, and but for magnetic metals and some other magnets set the film's thinning and inner displacements and each slab's far face, which DFT holds as they are. r²SCAN+rVV10 in our DFT code (PAW, 480 eV, dipole correction) relaxed up to 6 Å on each side of the interface, and the same atoms of each slab alone, for up to three pairs of endings. The values are those of the pair with the highest work of separation less the cost of its two cuts, which is the potential's less what the bare slabs gain in DFT.", "check_against_measurements": {"summary": "The works were compared with published values for 30 pairs. The 6 pairs of solid elements, whose values rest on estimated surface energies, were 0.27 J/m² off (root mean square), but the 24 of a metal on a carbide, nitride or boride, mostly measured as liquid drops and then raised by 28% (the median by which the solid metals' calculated surface energies exceed their liquids' measured surface tensions), were 1.3 J/m² too high on average, and their differences hardly beat predicting none (1.15 against 1.26 J/m²). The work functions of 41 faces, nearly all of elements, were 0.31 eV off, and 0.11 eV too low on average. Works between other compounds, and the distance, are unchecked. About a fifth of the library was added after this comparison: most of its magnets, ordered alloys and semimetals, every crystal of over 24 atoms, and those with Pr, Nd or a noble gas.", "properties": {"work of separation": {"bar": "missed, with an error in a change of 1.18 J/m², against a bar of 0.45 and 1.44 for predicting no change", "least_change_taken_as_resolved": "1.45 J/m²"}, "contact potential": {"bar": "missed, with an error in a change of 0.41 eV, against a bar of 0.30 and 0.82 for predicting no change", "least_change_taken_as_resolved": "0.45 eV"}}}, "warnings": ["Nothing tests how far the two crystals would react in time, or whether this interface could be grown. Other faces, endings or oxygen contents can give very different values."], "substrate": {"formula": "Nb2B3", "space_group": "Cmcm", "lattice_lengths_A": [3.302, 19.476, 3.123], "face": "(010)", "cells_in_the_ending": 1, "outer_planes_before_relaxing": "Nb, B at 0.7 Å, B at 1.7 Å, Nb at 2.6 Å", "on_the_relaxed_bare_face": "each element's outermost atom lies at a depth of 0.0 Å for Nb and 0.7 Å for B", "bare_work_function_eV": 4.17}, "film": {"formula": "Ti5Si3", "space_group": "P6_3/mcm", "lattice_lengths_A": [7.44, 7.44, 5.104], "face": "(10-11)", "cells_in_the_ending": 1, "outer_planes_before_relaxing": "Ti₂, TiSi at 0.6 Å, TiSi at 1.0 Å, TiSi at 1.4 Å", "on_the_relaxed_bare_face": "each element's outermost atom lies at a depth of 0.0 Å for Ti and 0.4 Å for Si", "note": "The lattice lengths are the unstrained crystal's, and the bare levels the strained film's.", "bare_work_function_eV": 3.57}, "fit": "1 cell of Ti₅Si₃(10-11) on 6 of Nb₂B₃(010), with [1-210] along [201], in 61.9 Å² and 168 atoms; the film is strained by +3.9% and −2.6% in the plane and −0.3% along its normal", "values": {"work_of_separation_J_per_m2": 4.41, "shortest_distance_across_A": 2.43, "contact_potential_eV": -0.6}, "standard_errors": {}, "definitions": {"work_of_separation_J_per_m2": "The energy to part the interface into two relaxed slabs, with the film still strained.", "shortest_distance_across_A": "The shortest distance between an atom of the substrate and one of the film.", "contact_potential_eV": "The film's work function less the substrate's, on the bare faces that join."}, "search": ["the learned potential PET-MAD, with D3's dispersion, relaxed 30 placings of 3 pairs of endings, and has a work of separation of 4.74 J/m² for this one", "Nb₂B₃ ends, before relaxing and in one cell of its face, in Nb, B at 0.7 Å, B at 1.7 Å, Nb at 2.6 Å", "Ti₅Si₃ ends, before relaxing and in one cell of its face, in Ti₂, TiSi at 0.6 Å, TiSi at 1.0 Å, TiSi at 1.4 Å"], "other_endings": ["in the same DFT with Ti₅Si₃ ending in TiSi, TiSi at 0.4 Å, TiSi at 0.8 Å, Ti₂ at 1.4 Å, which ranks 0.28 J/m² behind: contact potential −0.38 eV and work of separation 4.13 J/m², with a bare work function of 3.79 eV for Ti₅Si₃ and Si–B nearest across (its joined cell's furthest atom, of Ti, moved 1.83 Å; less sure, for a rearranged joined cell)", "in the same DFT with Ti₅Si₃ ending in Ti, TiSi at 0.6 Å, TiSi at 1.0 Å, TiSi at 1.4 Å (the cut goes through a plane of Ti₂, and leaves it partly filled, with Ti), which ranks 0.30 J/m² behind: contact potential −0.54 eV and work of separation 4.10 J/m², with a bare work function of 3.63 eV for Ti₅Si₃ and Si–B nearest across (its joined cell's furthest atom, of Ti, moved 0.72 Å)"], "bonding": "shortest distance across 2.43 Å (Ti–B, the film's atom first); contacts within 1.17 times their covalent radii and 0.7 Å of both atoms' shortest: Ti–B 4.8 per nm² at 2.43–2.57 Å, Si–Nb 16.2 per nm² at 2.66–3.13 Å, Ti–Nb 25.9 per nm² at 2.67–3.32 Å", "structure": {"cell_A": [[3.123, 6.603, 0.0], [-6.247, 6.603, 0.0], [0.0, 0.0, 43.2]], "symbols": "Nb B B Nb B B Nb B B Nb Nb B B Nb B B Nb B B Nb Nb B B Nb B B Nb B B Nb Nb B B Nb B B Nb B B Nb Nb B B Nb B B Nb B B Nb Nb B B Nb B B Nb B B Nb Nb B B Nb B B Nb B B Nb Nb B B Nb B B Nb B B Nb Nb B B Nb B B Nb B B Nb Nb B B Nb B B Nb B B Nb Nb B B Nb B B Nb B B Nb Nb B B Nb B B Nb B B Nb Si Ti Ti Si Ti Si Ti Ti Si Ti Ti Si Ti Si Ti Ti Si Ti Ti Si Ti Si Ti Ti Si Ti Ti Si Ti Si Ti Ti Si Ti Ti Si Ti Si Ti Ti Si Ti Ti Si Ti Si Ti Ti", "substrate_atoms": 120, "positions_from_the_learned_potential_A": [[-2.34, 4.95, 6.57], [-0.78, 6.6, 7.27], [-2.34, 6.6, 8.21], [-0.78, 4.95, 9.13], [-2.34, 6.6, 10.01], [-0.78, 6.6, 10.91], [-2.34, 4.95, 11.78], [-0.78, 6.6, 12.69], [-2.34, 6.6, 13.65], [-0.78, 4.95, 14.38], [-2.34, 6.6, 16.23], [-0.78, 4.95, 16.96], [-2.34, 4.95, 17.92], [-0.78, 6.6, 18.83], [-2.34, 4.96, 19.71], [-0.78, 4.95, 20.62], [-2.34, 3.31, 21.5], [-0.79, 4.93, 22.45], [-2.34, 4.98, 23.39], [-0.8, 3.2, 24.23], [-2.34, 8.25, 6.57], [-0.78, 9.9, 7.27], [-2.34, 9.9, 8.21], [-0.78, 8.25, 9.13], [-2.34, 9.9, 10.01], [-0.78, 9.9, 10.91], [-2.34, 8.25, 11.78], [-0.78, 9.91, 12.69], [-2.34, 9.91, 13.65], [-0.78, 8.25, 14.38], [-2.34, 9.91, 16.23], [-0.78, 8.25, 16.96], [-2.34, 8.25, 17.92], [-0.78, 9.91, 18.83], [-2.34, 8.24, 19.71], [-0.78, 8.25, 20.6], [-2.34, 6.6, 21.52], [-0.78, 8.25, 22.4], [-2.34, 8.23, 23.37], [-0.75, 6.63, 24.14], [-2.34, 11.55, 6.57], [-3.9, 6.6, 7.27], [-5.47, 6.6, 8.21], [-3.9, 4.95, 9.13], [-5.47, 6.6, 10.01], [-3.9, 6.6, 10.91], [-2.34, 11.56, 11.78], [-3.9, 6.6, 12.69], [-5.47, 6.6, 13.65], [-3.9, 4.95, 14.38], [-5.47, 6.6, 16.23], [-3.9, 4.95, 16.96], [-2.34, 11.56, 17.92], [-3.9, 6.6, 18.83], [-2.34, 11.56, 19.71], [-3.9, 4.96, 20.61], [-2.34, 9.9, 21.47], [-3.9, 4.99, 22.41], [-2.33, 11.58, 23.27], [-0.78, 9.92, 24.05], [-5.46, 8.25, 6.57], [-3.9, 9.9, 7.27], [0.78, 3.3, 8.21], [-3.9, 8.25, 9.13], [0.78, 3.3, 10.01], [-3.9, 9.9, 10.91], [-5.47, 8.25, 11.78], [-3.9, 9.91, 12.69], [0.78, 3.3, 13.65], [-3.9, 8.25, 14.38], [0.78, 3.3, 16.23], [-3.9, 8.25, 16.96], [-5.47, 8.25, 17.92], [-3.9, 9.91, 18.83], [0.78, 1.65, 19.71], [-3.9, 8.25, 20.6], [-5.46, 6.61, 21.47], [-3.9, 8.24, 22.4], [-5.46, 8.26, 23.27], [-3.99, 6.64, 24.22], [0.78, 4.95, 6.57], [2.34, 6.6, 7.27], [0.78, 6.6, 8.21], [-3.9, 11.55, 9.13], [0.78, 6.6, 10.01], [2.34, 6.6, 10.91], [0.78, 4.95, 11.78], [2.34, 6.6, 12.69], [0.78, 6.6, 13.65], [2.34, 4.95, 14.38], [0.78, 6.6, 16.23], [-3.9, 11.56, 16.96], [0.78, 4.95, 17.92], [2.34, 6.6, 18.83], [0.77, 4.95, 19.71], [2.34, 4.95, 20.59], [0.78, 3.3, 21.49], [2.34, 4.96, 22.38], [0.77, 4.93, 23.35], [-3.85, 9.92, 24.04], [0.78, 8.25, 6.57], [-0.78, 3.3, 7.27], [-2.34, 3.3, 8.21], [-0.78, 1.65, 9.13], [-2.34, 3.3, 10.01], [-0.78, 3.3, 10.91], [0.78, 8.25, 11.78], [-0.78, 3.3, 12.69], [-2.34, 3.3, 13.65], [-0.78, 1.65, 14.38], [-2.34, 3.3, 16.23], [-0.78, 1.65, 16.96], [0.78, 8.25, 17.92], [-0.78, 3.3, 18.83], [0.78, 8.26, 19.71], [-0.78, 1.65, 20.6], [0.78, 6.59, 21.48], [-0.78, 1.65, 22.39], [0.79, 8.24, 23.27], [2.35, 6.58, 24.07], [-2.48, 10.89, 36.49], [0.96, 3.88, 36.63], [-0.39, 6.38, 36.11], [-1.63, 4.14, 36.34], [-3.7, 5.89, 36.14], [-5.22, 7.93, 35.85], [2.47, 6.13, 35.19], [-0.53, 9.42, 35.3], [-2.2, 7.55, 34.77], [-3.76, 9.68, 34.71], [-0.68, 2.43, 34.34], [0.51, 4.78, 34.27], [-2.22, 5.11, 34.01], [-1.77, 11.33, 34.04], [-4.46, 7.11, 33.37], [0.08, 7.08, 33.34], [-2.67, 2.9, 32.76], [-2.21, 9.12, 32.71], [-3.73, 11.79, 32.36], [-4.89, 9.39, 32.36], [-0.68, 4.44, 32.01], [-2.14, 6.64, 31.92], [-0.67, 1.51, 31.4], [-3.83, 4.8, 31.35], [0.78, 6.27, 30.78], [-0.69, 8.45, 30.7], [-3.87, 7.73, 30.38], [-2.7, 10.11, 30.3], [0.89, 3.75, 30.07], [-1.85, 3.42, 29.96], [-3.09, 12.46, 29.5], [-1.5, 5.83, 29.42], [0.45, 1.6, 28.73], [0.86, 7.9, 28.67], [-0.72, 10.46, 28.3], [-2.0, 8.16, 28.48], [-3.76, 9.98, 27.83], [0.93, 5.38, 28.21], [-0.74, 3.49, 27.47], [-3.96, 6.72, 27.48], [-2.25, 11.38, 25.92], [2.47, 6.93, 26.73], [-0.74, 6.58, 26.85], [0.48, 8.81, 26.16], [-2.33, 8.51, 25.88], [-5.12, 8.67, 25.98], [-2.51, 4.9, 25.85], [0.94, 4.78, 25.73]], "relaxed_positions_A": [[-2.34, 4.95, 6.57], [-0.78, 6.6, 7.27], [-2.34, 6.6, 8.21], [-0.78, 4.95, 9.13], [-2.34, 6.6, 10.01], [-0.78, 6.6, 10.91], [-2.34, 4.95, 11.78], [-0.78, 6.6, 12.69], [-2.34, 6.6, 13.65], [-0.78, 4.95, 14.38], [-2.34, 6.6, 16.23], [-0.78, 4.95, 16.96], [-2.34, 4.95, 17.92], [-0.78, 6.6, 18.83], [-2.34, 4.95, 19.73], [-0.78, 4.95, 20.64], [-2.34, 3.31, 21.52], [-0.79, 4.93, 22.48], [-2.34, 4.98, 23.41], [-0.79, 3.24, 24.24], [-2.34, 8.25, 6.57], [-0.78, 9.9, 7.27], [-2.34, 9.9, 8.21], [-0.78, 8.25, 9.13], [-2.34, 9.9, 10.01], [-0.78, 9.9, 10.91], [-2.34, 8.25, 11.78], [-0.78, 9.91, 12.69], [-2.34, 9.91, 13.65], [-0.78, 8.25, 14.38], [-2.34, 9.91, 16.23], [-0.78, 8.25, 16.96], [-2.34, 8.25, 17.92], [-0.78, 9.91, 18.83], [-2.34, 8.25, 19.73], [-0.78, 8.25, 20.62], [-2.34, 6.6, 21.54], [-0.78, 8.25, 22.43], [-2.35, 8.22, 23.39], [-0.76, 6.63, 24.15], [-2.34, 11.55, 6.57], [-3.9, 6.6, 7.27], [-5.47, 6.6, 8.21], [-3.9, 4.95, 9.13], [-5.47, 6.6, 10.01], [-3.9, 6.6, 10.91], [-2.34, 11.56, 11.78], [-3.9, 6.6, 12.69], [-5.47, 6.6, 13.65], [-3.9, 4.95, 14.38], [-5.47, 6.6, 16.23], [-3.9, 4.95, 16.96], [-2.34, 11.56, 17.92], [-3.9, 6.6, 18.83], [-2.34, 11.56, 19.72], [-3.9, 4.96, 20.62], [-2.34, 9.91, 21.49], [-3.9, 4.99, 22.44], [-2.34, 11.57, 23.3], [-0.79, 9.92, 24.07], [-5.46, 8.25, 6.57], [-3.9, 9.9, 7.27], [0.78, 3.3, 8.21], [-3.9, 8.25, 9.13], [0.78, 3.3, 10.01], [-3.9, 9.9, 10.91], [-5.47, 8.25, 11.78], [-3.9, 9.91, 12.69], [0.78, 3.3, 13.65], [-3.9, 8.25, 14.38], [0.78, 3.3, 16.23], [-3.9, 8.25, 16.96], [-5.47, 8.25, 17.92], [-3.9, 9.91, 18.83], [0.78, 1.66, 19.72], [-3.9, 8.25, 20.62], [-5.46, 6.61, 21.49], [-3.9, 8.24, 22.44], [-5.46, 8.26, 23.31], [-3.97, 6.62, 24.24], [0.78, 4.95, 6.57], [2.34, 6.6, 7.27], [0.78, 6.6, 8.21], [-3.9, 11.55, 9.13], [0.78, 6.6, 10.01], [2.34, 6.6, 10.91], [0.78, 4.95, 11.78], [2.34, 6.6, 12.69], [0.78, 6.6, 13.65], [2.34, 4.95, 14.38], [0.78, 6.6, 16.23], [-3.9, 11.56, 16.96], [0.78, 4.95, 17.92], [2.34, 6.6, 18.83], [0.78, 4.95, 19.73], [2.34, 4.95, 20.61], [0.78, 3.3, 21.52], [2.34, 4.96, 22.41], [0.77, 4.94, 23.38], [-3.85, 9.92, 24.07], [0.78, 8.25, 6.57], [-0.78, 3.3, 7.27], [-2.34, 3.3, 8.21], [-0.78, 1.65, 9.13], [-2.34, 3.3, 10.01], [-0.78, 3.3, 10.91], [0.78, 8.25, 11.78], [-0.78, 3.3, 12.69], [-2.34, 3.3, 13.65], [-0.78, 1.65, 14.38], [-2.34, 3.3, 16.23], [-0.78, 1.65, 16.96], [0.78, 8.25, 17.92], [-0.78, 3.3, 18.83], [0.78, 8.25, 19.73], [-0.78, 1.65, 20.62], [0.78, 6.59, 21.52], [-0.78, 1.65, 22.43], [0.79, 8.24, 23.31], [2.35, 6.57, 24.12], [-2.48, 10.89, 36.6], [0.96, 3.88, 36.74], [-0.39, 6.38, 36.22], [-1.63, 4.15, 36.45], [-3.69, 5.89, 36.25], [-5.22, 7.93, 35.96], [2.47, 6.13, 35.31], [-0.53, 9.43, 35.41], [-2.19, 7.55, 34.88], [-3.76, 9.69, 34.82], [-0.68, 2.43, 34.45], [0.51, 4.78, 34.39], [-2.22, 5.12, 34.12], [-1.77, 11.33, 34.15], [-4.46, 7.12, 33.48], [0.08, 7.09, 33.45], [-2.66, 2.9, 32.88], [-2.21, 9.12, 32.82], [-3.73, 11.79, 32.47], [-4.88, 9.39, 32.47], [-0.68, 4.44, 32.12], [-2.14, 6.64, 32.03], [-0.67, 1.51, 31.51], [-3.83, 4.8, 31.46], [0.79, 6.27, 30.87], [-0.7, 8.46, 30.8], [-3.86, 7.75, 30.48], [-2.69, 10.11, 30.38], [0.89, 3.75, 30.17], [-1.85, 3.42, 30.05], [-3.11, 12.45, 29.59], [-1.49, 5.85, 29.55], [0.43, 1.59, 28.84], [0.82, 7.9, 28.72], [-0.75, 10.51, 28.44], [-1.99, 8.18, 28.55], [-3.79, 9.97, 27.92], [0.89, 5.37, 28.29], [-0.76, 3.48, 27.55], [-3.96, 6.75, 27.54], [-2.24, 11.37, 25.99], [2.47, 6.87, 26.84], [-0.82, 6.51, 26.92], [0.5, 8.7, 26.14], [-2.32, 8.52, 25.95], [-5.14, 8.64, 26.01], [-2.57, 4.82, 25.91], [0.96, 4.75, 25.8]], "largest_force_eV_per_A": 0.048}, "run_times": ["structure search with the learned potential PET-MAD and D3 (168 atoms): 303 s on 16 vCPUs (AMD EPYC).", "r²SCAN+rVV10 relaxation of a slab in our DFT code, 6 runs (48 to 168 atoms): 46 to 484 s each on 16 vCPUs (AMD EPYC).", "r²SCAN+rVV10 single point of a slab in our DFT code, 6 runs (48 to 168 atoms): 38 to 434 s each on 16 vCPUs (AMD EPYC, Intel Xeon).", "r²SCAN+rVV10 relaxation of a slab in our DFT code (120 atoms): 733 s on 16 vCPUs (Intel Xeon).", "r²SCAN+rVV10 single point of a slab in our DFT code (120 atoms): 577 s on 16 vCPUs (AMD EPYC)."]}